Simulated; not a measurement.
{"formula": "BaHgPdF6", "space_group": "C2", "property": "Bader charges", "method": {"name": "r²SCAN, with Bader's analysis of the density", "program": "our DFT code", "known_error": "In our tests on over 100 crystals, our DFT code's and VASP's mean charges of an element differed by 0.01 e in the median, and by about 0.3 e at most, in perchlorates, where our DFT code's match a calculation with all the electrons."}, "notes": ["A Bader charge is not an oxidation state: in a salt it's usually smaller, and in an alloy it also counts how the atoms share the space.", "Our own script averages the atoms' charges, and gives any maximum of the density on a bond between two like atoms of a non-metal or metalloid to those atoms.", "The values leave out spin–orbit coupling.", "The remaining notes are on the crystal's structure and ground state.", "In our tests on compounds of Rh, Ir, Pd, Pt or Au with oxygen or a halogen, the gap in r²SCAN was typically 30 to 50% narrower than HSE06's, which may itself be too wide."], "structure": {"cell": {"a": 8.087, "b": 5.692, "c": 7.687, "beta": 120.31}, "sites": [["Ba", "2a", 0, 0, 0], ["Hg", "2b", 0, 0.2996, 0.5], ["Pd", "2b", 0, 0.8005, 0.5], ["F", "4c", 0.126, 0.2969, 0.8115], ["F", "4c", 0.1521, 0.8063, 0.368], ["F", "4c", 0.2263, 0.8004, 0.7675]], "relaxed_in": "r²SCAN", "starting_structure": "a calculated one from the Alexandria database"}, "values": {"mean_charges_e": {"Ba": 1.78, "Hg": 1.16, "Pd": 1.13, "F": -0.68}, "mean_basin_volumes_Å3": {"Ba": 24.8, "Hg": 19.5, "Pd": 14.7, "F": 15.0}}, "ground_state": {"method": "r²SCAN", "program": "our DFT code", "energy_above_hull_meV_per_atom": 29, "magnetic_order": "none"}, "notes_on_the_results": {"notes": ["The basins leave out 2% of the cell, where the density is under 0.001 electrons per bohr³.", "The remaining notes are on the crystal's structure and ground state.", "The crystal's relaxation began in space group P1 with 9 atoms in the primitive cell, and ended within 0.03 Å of the higher symmetry of space group C2."]}, "run_times": {"this_property": ["Our DFT code, r²SCAN single point with Bader charges (9 atoms, 280 k-points): 18 s on 16 vCPUs (Intel Xeon)."]}}